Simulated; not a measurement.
{"formula": "Cs3LaF6", "space_group": "C2/m", "property": "band gap", "method": {"name": "HSE06, without phonons or spin–orbit coupling, but for the values that name the coupling", "program": "dft"}, "values": {"band_gap_eV": 7.7, "gap_type": "direct", "valence_top_at": "Γ", "conduction_bottom_at": "Γ", "least_direct_gap_eV": 7.7, "band_gap_with_spin_orbit_eV": 7.61}, "structure": {"cell": {"a": 12.132, "b": 7.045, "c": 7.226, "beta": 124.01}, "sites": [["Cs", "2a", 0, 0, 0], ["Cs", "4i", 0.2459, 0, 0.7273], ["La", "2d", 0, 0.5, 0.5], ["F", "4i", 0.2875, 0, 0.1714], ["F", "8j", 0.0701, 0.2704, 0.3551]], "relaxed_in": "r²SCAN", "starting_structure": "a calculated one from the Alexandria database"}, "ground_state": {"method": "r²SCAN", "program": "dft", "energy_above_hull_meV_per_atom": 30, "band_gap_eV": 6.55, "magnetic_order": "none"}, "notes_on_the_results": {"notes": ["The gap with spin–orbit coupling is HSE06's, less the 0.09 eV that the coupling takes from the gap in r²SCAN on this structure."], "on_the_method": {"known_error": "In our tests on 19 halides to which it gave over 6 eV, HSE06 was 2 eV narrower than the measured gap on average."}}, "run_times": {"this_property": ["HSE06 single point with band energies (10 atoms, 3×3×3 k-mesh, bands at 5 k-points): 6 s on 16 vCPUs (AMD EPYC).", "r²SCAN+SOC single point with band energies (10 atoms, 48 k-points, with a search for the band edges over many further k-points): 16 s on 16 vCPUs (Intel Xeon).", "Together these used 5.9 vCPU-minutes.", "Of these, the runs added for a study of the band edges with spin–orbit coupling (methods run: r²SCAN+SOC) used 4.3 vCPU-minutes.", "A calculation may also rest on runs that weren't added for it."]}}